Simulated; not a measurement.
{"formula": "HfVPt6", "space_group": "P4/mmm", "property": "plasma frequency and Fermi velocity", "method": {"name": "r²SCAN", "program": "The DFT code and BoltzTraP2 26.3.1", "known_error": "In our tests on 28 metals, its plasma frequencies missed the measured ones by 13% in the median and were mostly too high, most of all in the magnets Fe and FeSn, at 1.7 and 2.6 times the measured."}, "notes": ["BoltzTraP2 interpolated the bands from 165 irreducible k-points. The sums over the Fermi surface are at 300 K, without spin–orbit coupling. The plasma frequency is Drude's, unscreened. All electrons are taken to have one mean free path λ, which isn't calculated. Correlations that make electrons heavier are left out.", "These are the figures of the magnetic order that is given, and can change much with that order.", "The remaining notes are on the crystal's structure and ground state.", "r²SCAN can give a metal moments that are too large, or that the real one lacks, and can choose the wrong order."], "structure": {"cell": {"a": 3.959, "c": 7.91}, "sites": [["Hf", "1a", 0, 0, 0], ["V", "1b", 0, 0, 0.5], ["Pt", "1c", 0.5, 0.5, 0], ["Pt", "1d", 0.5, 0.5, 0.5], ["Pt", "4i", 0, 0.5, 0.2551]], "relaxed_in": "r²SCAN", "starting_structure": "a calculated one from the Alexandria database"}, "values": {"plasma_frequency_eV": 3.18, "rms_fermi_velocity_1e5_m_per_s": 3.62, "resistivity_times_mean_free_path_1e-16_ohm_m2": 19.1, "lowest_plasma_frequency_eV": 3.11, "highest_plasma_frequency_eV": 3.21, "resistivity_times_mean_free_path_along_best_axis_1e-16_ohm_m2": 18.8, "resistivity_times_mean_free_path_along_worst_axis_1e-16_ohm_m2": 19.9, "spin_polarisation_of_current_percent": 11}, "ground_state": {"method": "r²SCAN", "program": "dft", "energy_above_hull_meV_per_atom": 16, "magnetic_order": "ferromagnetic"}, "notes_on_the_results": {"notes": ["The plasma frequency is 3.21 eV in the ab plane and 3.11 along c, with a root mean square of 3.18.", "The resistivity times λ is 18.8 × 10⁻¹⁶ Ω m² in the ab plane and 19.9 along c, with a harmonic mean of 19.1.", "The mean plasma frequency is 2.37 eV for the majority spin and 2.12 eV for the minority spin, which add in squares. In these sums the two spins have 0.32 and 0.14 states per eV and atom, with root-mean-square velocities of 3.23 and 4.36 × 10⁵ m/s. With one relaxation time, the current's spin polarisation is 11%, in favour of the majority spin."]}, "run_times": {"this_property": ["r²SCAN single point with band energies, 3 runs (8 atoms, 784 k-points, spin-polarised): from 15 s (bands at 72 k-points) to 31 s (bands at 320 k-points) on 16 vCPUs (AMD EPYC), summing to 69 s.", "BoltzTraP2, band interpolation and Boltzmann transport, 2 runs (8 atoms, 19 bands): 9 s (72 irreducible k-points) and 10 s (165 irreducible k-points) on 4 vCPUs (AMD EPYC).", "Together these used 20 vCPU-minutes."]}}